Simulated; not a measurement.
{"material": "amorphous SiO₂/largely crystalline HfO₂ with an oxide layer of 50% Mo and 50% Pm", "family": "dipole layers between amorphous silica and largely crystalline hafnia", "design": {"dopant": "Mo", "codopant": "Pm", "share": 50}, "added_cations_1e14_per_cm2": {"Mo": 3.63, "Pm": 3.63}, "method": "Learned potentials made this structure. NEP89 quenched the two films, and PET-MAD relaxed them, and then, with every mass set to 25 u, melted the middle of the stack at 5000 K, held it at 3200 K for 4.5 ps, cooled it to 1400 K in 9 ps and then to 100 K, and relaxed it. r²SCAN in our DFT code at 500 eV (PAW, Γ point, dipole correction) then relaxed it for up to 12 steps, towards 0.12 eV/Å. Atoms tagged 0 stayed where the potentials put them, and those tagged 2 moved as one body. The undoped stacks' and crystalline oxides' values were calculated beforehand in our DFT code, with the same PAW files. A threshold shift is the vacuum step of a blank, which is the same stack with a layer of HfO₂, less this stack's. The learned potential is poor for open 4f shells, so it melted La in place of Pm, and only the DFT relaxation tells the two apart. There Pm is trivalent, with its 4f electrons held in the core, so their levels are left out of the gap.", "check_against_measurements": "This method missed its check: for six elements, differences between mean shifts were 0.32 V off, where 0.25 was allowed and predicting no change gives 0.44. That supports a large change's direction, and not its size. The other quantities are unchecked. No measured shift was compared for Mo. No measured shift was compared for Pm.", "limits": "There is no silicon channel, gate metal or fixed charge, and the layer was put at the interface by hand. The potentials have no explicit long-range electrostatics. PET-MAD's energies favour large dipoles more than r²SCAN's do, so it probably exaggerates differences between layers. The slab's free faces can set its gap. The melt's height is fixed by an assumed volume for each oxide, which the added thickness mostly repeats.", "note": "This is one small glass. Its step scatters from glass to glass by 0.6 to 1.2 V, depending on the layer, so only the mean of many is a prediction. A state's shares are as our DFT code divides it among the atoms, and another division would give other shares.", "caution": "Some of these results are doubtful; see the notes after them.", "zero_of_the_shifts": "The blank only adds HfO₂ to HfO₂, which should shift nothing, yet its vacuum step lies 0.26 ± 0.05 V from that of the stack with no layer, for an unknown cause. So the zero of these shifts is unsure by about that much, and those from the blank were mostly more negative than the measured ones.", "threshold_shift_of_all_cells_V": {"mean": -0.366, "standard_error": 0.074, "cells": 124, "mean_from_the_stack_with_no_layer": -0.095}, "r2SCAN": {"vacuum_step_hafnia_less_silica_eV": -1.109, "slab_gap_eV": 2.502, "highest_filled_state_shares": {"O": 0.95, "Si": 0.0, "Hf": 0.05, "Pm": 0.0, "Mo": 0.0}, "lowest_empty_state_shares": {"O": 0.41, "Si": 0.01, "Hf": 0.01, "Pm": 0.01, "Mo": 0.56}, "threshold_shift_V": -0.749, "largest_force_left_eV_per_angstrom": 0.118, "dopants": {"Mo": {"effective_coordination_number": 4.05, "oxygen_bond_angstrom": 1.78, "share_of_its_oxygens_on_Si": 0.12, "share_of_its_oxygens_on_Hf": 0.41}, "Pm": {"effective_coordination_number": 5.35, "oxygen_bond_angstrom": 2.357, "share_of_its_oxygens_on_Si": 0.6, "share_of_its_oxygens_on_Hf": 0.2}}, "Si_O_Si_bridges": 41, "oxygens_on_one_Si": 13, "O_O_bonds": 0}, "structure_from_the_learned_potentials": {"cell_angstrom": [10.5, 10.5, 30.0], "elements": "O O Si O Si O O O O O Si Si O O O O O O O Si O O Si O O O O O Si O O O O Si O Si O Si O O Si O O O Si O O O Si O Si Si Si Si Si O O O O O O O O O Si Si Si Si O Si O Si Hf O O O Hf Hf O O O O O O Hf Hf O O O O O O O O O O O O O O O Hf Hf O O Hf Hf O O Hf Hf O O O Hf O O Hf Hf Hf O Hf O O O O O Hf O O Hf Hf O Hf O O O O Hf Hf O O Hf Hf O Pm O O O O O O O O O O O Mo O O Pm O O O Pm Pm Mo O Mo Mo", "tags": "00010011011110000011101100110101000001010110010010111111110011111000000011221221212122212111122122222211211112222122112211212112221121111212111211111111111111111111111111", "positions_angstrom": [[3.497, 2.172, 6.159], [4.709, 10.22, 8.486], [0.591, 2.062, 8.521], [7.583, 2.572, 9.463], [2.102, 1.363, 6.169], [1.678, 7.81, 5.061], [0.891, 2.171, 10.088], [3.137, 3.185, 11.366], [9.574, 1.588, 8.177], [8.908, 0.033, 10.049], [6.969, 4.072, 9.643], [5.091, 6.301, 12.061], [5.711, 3.93, 10.677], [1.025, 2.388, 5.503], [9.637, 4.157, 6.252], [4.038, 8.484, 5.713], [7.383, 0.137, 8.128], [5.687, 0.768, 6.319], [4.574, 8.743, 10.565], [4.66, 3.445, 11.819], [8.117, 5.059, 10.194], [10.448, 8.305, 8.794], [4.581, 0.991, 9.473], [8.289, 3.917, 12.998], [1.365, 6.654, 7.441], [8.922, 6.267, 7.872], [8.333, 7.755, 9.941], [2.335, 7.716, 9.715], [2.509, 8.99, 5.819], [4.682, 7.597, 12.919], [2.26, 10.498, 5.294], [3.168, 0.928, 10.24], [4.19, 7.248, 8.089], [8.236, 1.189, 8.996], [9.948, 6.637, 5.526], [6.011, 10.142, 7.46], [7.526, 5.428, 5.832], [3.962, 7.545, 9.667], [5.747, 3.474, 6.233], [1.017, 10.107, 17.336], [4.978, 2.168, 6.773], [2.54, 8.897, 12.369], [2.266, 5.866, 13.701], [4.911, 2.234, 8.416], [9.001, 5.64, 6.38], [4.975, 10.187, 12.724], [5.216, 6.1, 6.193], [1.629, 1.094, 7.717], [3.467, 5.037, 14.302], [0.963, 3.523, 7.88], [1.639, 8.635, 17.201], [9.024, 6.282, 9.519], [5.98, 0.871, 12.209], [2.134, 1.868, 11.121], [4.089, 8.981, 12.14], [4.352, 6.261, 10.609], [4.552, 4.86, 12.779], [9.782, 2.192, 17.806], [6.573, 4.87, 8.286], [2.074, 9.091, 7.371], [7.493, 0.7, 12.616], [5.768, 0.956, 10.571], [10.419, 6.11, 10.287], [1.414, 1.303, 12.402], [9.466, 8.936, 10.03], [6.244, 4.941, 6.679], [4.938, 7.596, 6.721], [1.471, 7.997, 8.367], [6.199, 8.6, 6.993], [1.042, 6.544, 5.842], [1.518, 5.007, 5.559], [0.704, 3.779, 6.278], [10.041, 9.178, 20.836], [9.96, 4.992, 19.131], [6.371, 6.506, 23.124], [9.871, 3.982, 22.934], [6.342, 3.969, 20.797], [8.12, 5.39, 23.416], [8.116, 9.269, 24.87], [8.135, 10.129, 21.146], [6.371, 3.981, 22.932], [8.086, 2.62, 20.237], [2.87, 6.505, 23.126], [9.498, 7.462, 20.037], [4.62, 5.391, 23.416], [1.119, 0.143, 23.402], [8.124, 6.83, 24.936], [8.108, 5.986, 17.272], [9.87, 1.262, 23.116], [3.799, 1.016, 15.099], [4.383, 8.131, 20.446], [0.683, 7.44, 17.866], [4.952, 5.367, 21.193], [4.618, 9.27, 24.874], [4.62, 6.83, 24.939], [0.882, 5.195, 21.293], [6.367, 9.233, 22.92], [4.618, 4.016, 24.885], [9.87, 6.508, 23.114], [4.618, 1.574, 24.931], [9.87, 9.236, 22.918], [6.371, 7.98, 24.507], [4.707, 6.42, 19.419], [4.657, 10.464, 21.265], [2.87, 9.231, 22.92], [8.189, 6.167, 19.257], [9.962, 3.795, 20.786], [7.849, 0.727, 17.09], [2.754, 0.415, 19.444], [1.119, 5.39, 23.415], [9.87, 7.978, 24.501], [1.121, 4.017, 24.887], [1.12, 1.574, 24.933], [10.279, 4.447, 15.888], [2.87, 7.979, 24.507], [2.869, 1.257, 23.115], [3.155, 8.575, 17.761], [4.66, 1.035, 19.363], [9.87, 2.724, 24.514], [6.37, 2.723, 24.512], [4.563, 5.825, 15.185], [6.236, 5.201, 16.67], [8.119, 4.016, 24.888], [8.125, 5.102, 21.16], [2.868, 3.981, 22.931], [5.284, 6.769, 17.46], [7.672, 3.493, 16.27], [4.618, 0.141, 23.4], [1.115, 6.829, 24.936], [6.37, 1.258, 23.118], [8.232, 0.968, 19.158], [1.053, 1.222, 18.545], [8.12, 1.574, 24.935], [2.809, 9.402, 20.84], [0.608, 2.404, 20.112], [6.361, 4.942, 18.959], [1.092, 10.402, 21.378], [1.118, 9.269, 24.873], [1.04, 6.305, 19.609], [8.12, 0.144, 23.401], [6.756, 7.472, 19.887], [5.02, 2.663, 20.234], [6.262, 9.111, 20.824], [2.87, 2.723, 24.51], [2.209, 2.308, 17.228], [1.122, 7.049, 12.003], [9.091, 9.503, 14.784], [9.535, 6.46, 13.381], [6.335, 9.21, 15.601], [9.606, 1.893, 14.869], [5.308, 2.296, 12.72], [9.915, 10.485, 19.299], [7.264, 5.786, 14.792], [1.394, 8.036, 20.581], [8.526, 8.512, 17.247], [6.415, 10.478, 19.293], [4.717, 1.275, 17.447], [3.738, 2.296, 16.214], [3.145, 3.562, 14.794], [5.031, 3.611, 16.569], [9.974, 6.832, 15.946], [2.869, 5.829, 19.113], [10.208, 8.935, 11.467], [1.667, 8.108, 15.647], [4.165, 8.108, 15.747], [9.786, 0.444, 12.797], [7.936, 9.693, 16.131], [6.699, 6.256, 12.063], [8.005, 5.566, 13.212], [9.337, 2.986, 16.198]]}, "structure_after_r2SCAN": {"cell_angstrom": [10.5, 10.5, 30.0], "elements": "O O Si O Si O O O O O Si Si O O O O O O O Si O O Si O O O O O Si O O O O Si O Si O Si O O Si O O O Si O O O Si O Si Si Si Si Si O O O O O O O O O Si Si Si Si O Si O Si Hf O O O Hf Hf O O O O O O Hf Hf O O O O O O O O O O O O O O O Hf Hf O O Hf Hf O O Hf Hf O O O Hf O O Hf Hf Hf O Hf O O O O O Hf O O Hf Hf O Hf O O O O Hf Hf O O Hf Hf O Pm O O O O O O O O O O O Mo O O Pm O O O Pm Pm Mo O Mo Mo", "tags": "00010011011110000011101100110101000001010110010010111111110011111000000011221221212122212111122122222211211112222122112211212112221121111212111211111111111111111111111111", "positions_angstrom": [[3.497, 2.172, 6.159], [4.709, 10.22, 8.486], [0.591, 2.062, 8.521], [7.594, 2.576, 9.448], [2.102, 1.363, 6.169], [1.678, 7.81, 5.061], [0.894, 2.179, 10.082], [3.164, 3.128, 11.336], [9.574, 1.588, 8.177], [8.912, 0.035, 10.053], [6.99, 4.072, 9.63], [5.126, 6.271, 12.026], [5.73, 3.913, 10.647], [1.025, 2.388, 5.503], [9.637, 4.157, 6.252], [4.038, 8.484, 5.713], [7.383, 0.137, 8.128], [5.687, 0.768, 6.319], [4.617, 8.71, 10.543], [4.684, 3.409, 11.777], [8.155, 5.049, 10.174], [10.448, 8.305, 8.794], [4.561, 0.99, 9.462], [8.418, 3.886, 12.84], [1.365, 6.654, 7.441], [8.922, 6.267, 7.872], [8.341, 7.755, 9.941], [2.33, 7.705, 9.721], [2.509, 8.99, 5.819], [4.753, 7.567, 12.906], [2.26, 10.498, 5.294], [3.144, 0.887, 10.214], [4.19, 7.248, 8.089], [8.236, 1.189, 8.996], [9.948, 6.637, 5.526], [6.011, 10.142, 7.46], [7.526, 5.428, 5.832], [3.958, 7.523, 9.668], [5.747, 3.474, 6.233], [0.982, 9.92, 17.093], [4.978, 2.168, 6.773], [2.603, 8.844, 12.335], [2.304, 5.83, 13.469], [4.911, 2.234, 8.416], [9.001, 5.64, 6.38], [5.034, 10.16, 12.687], [5.216, 6.1, 6.193], [1.629, 1.094, 7.717], [3.447, 4.979, 14.141], [0.963, 3.523, 7.88], [1.606, 8.445, 16.95], [9.053, 6.292, 9.521], [5.997, 0.876, 12.178], [2.128, 1.831, 11.113], [4.15, 8.947, 12.121], [4.364, 6.235, 10.589], [4.588, 4.819, 12.718], [9.761, 1.989, 17.623], [6.573, 4.87, 8.286], [2.074, 9.091, 7.371], [7.521, 0.763, 12.529], [5.748, 0.976, 10.551], [10.432, 6.148, 10.316], [1.388, 1.253, 12.37], [9.47, 8.936, 10.03], [6.244, 4.941, 6.679], [4.938, 7.596, 6.721], [1.471, 7.997, 8.367], [6.199, 8.6, 6.993], [1.042, 6.544, 5.842], [1.518, 5.007, 5.559], [0.704, 3.779, 6.278], [10.085, 8.977, 20.626], [10.004, 4.779, 18.935], [6.425, 6.265, 22.912], [9.925, 3.742, 22.722], [6.39, 3.722, 20.586], [8.174, 5.15, 23.204], [8.17, 9.029, 24.658], [8.172, 9.926, 20.945], [6.424, 3.741, 22.72], [8.121, 2.409, 20.025], [2.924, 6.265, 22.914], [9.54, 7.261, 19.832], [4.674, 5.151, 23.204], [1.173, -0.098, 23.19], [8.177, 6.59, 24.724], [8.147, 5.788, 17.12], [9.923, 1.022, 22.904], [3.713, 0.984, 14.842], [4.422, 7.938, 20.222], [0.69, 7.235, 17.658], [4.999, 5.121, 20.998], [4.672, 9.03, 24.662], [4.674, 6.59, 24.727], [0.938, 4.982, 21.079], [6.421, 8.993, 22.708], [4.672, 3.776, 24.673], [9.924, 6.268, 22.902], [4.672, 1.334, 24.719], [9.924, 8.996, 22.706], [6.425, 7.74, 24.294], [4.754, 6.206, 19.258], [4.699, 10.26, 21.042], [2.924, 8.991, 22.708], [8.234, 5.952, 19.1], [10.014, 3.583, 20.58], [7.848, 0.514, 16.861], [2.782, 0.212, 19.214], [1.173, 5.15, 23.203], [9.924, 7.738, 24.289], [1.175, 3.776, 24.675], [1.173, 1.334, 24.721], [10.306, 4.293, 15.778], [2.924, 7.739, 24.295], [2.923, 1.017, 22.902], [3.12, 8.427, 17.519], [4.7, 0.799, 19.091], [9.924, 2.484, 24.302], [6.424, 2.483, 24.3], [4.543, 5.723, 15.06], [6.252, 5.029, 16.517], [8.172, 3.776, 24.676], [8.168, 4.873, 20.963], [2.922, 3.741, 22.719], [5.311, 6.612, 17.305], [7.682, 3.313, 16.067], [4.672, -0.099, 23.188], [1.169, 6.589, 24.724], [6.423, 1.018, 22.906], [8.268, 0.767, 18.934], [1.085, 1.008, 18.333], [8.173, 1.334, 24.722], [2.849, 9.205, 20.626], [0.62, 2.172, 19.906], [6.393, 4.733, 18.76], [1.137, 10.193, 21.163], [1.172, 9.029, 24.661], [1.082, 6.103, 19.398], [8.174, -0.096, 23.189], [6.797, 7.26, 19.72], [5.104, 2.423, 19.945], [6.306, 8.918, 20.61], [2.924, 2.483, 24.298], [2.15, 2.174, 17.024], [1.108, 7.136, 12.002], [8.94, 9.532, 14.407], [9.622, 6.439, 13.341], [6.246, 9.022, 15.411], [9.668, 1.776, 14.683], [5.329, 2.29, 12.713], [9.934, 10.271, 19.083], [7.323, 5.647, 14.652], [1.434, 7.842, 20.356], [8.6, 8.294, 16.806], [6.456, 10.253, 19.05], [4.671, 1.132, 17.198], [3.678, 2.206, 16.005], [3.077, 3.522, 14.647], [5.013, 3.486, 16.389], [9.985, 6.587, 15.823], [2.915, 5.651, 18.902], [10.22, 8.955, 11.463], [1.613, 7.879, 15.417], [4.195, 7.893, 15.652], [9.754, 0.442, 12.674], [7.881, 9.533, 15.826], [6.732, 6.21, 11.994], [8.095, 5.521, 13.08], [9.355, 2.826, 16.032]]}, "notes_on_the_results": {"known_limit": "Where our DFT code holds a lanthanide's 4f shell in the core, it uses pslibrary's PAW files with an added f projector. That projector was set by agreement with VASP, so a repeat in VASP isn't wholly independent. "}, "run_times": ["melt and quench of 2 cells with the learned potential PET-MAD, 64 runs (170 atoms): 2,472 to 7,018 s each on 4 vCPUs (AMD EPYC, Intel Xeon).", "r²SCAN relaxation in our DFT code, 126 runs (170 atoms): 130 to 1,284 s each on 16 vCPUs (AMD EPYC, Intel Xeon).", "HSE06 single point in our DFT code, 4 runs (170 atoms): 498 to 1,972 s each on 16 vCPUs (AMD EPYC, Intel Xeon)."]}